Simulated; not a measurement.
{"formula": "Rb3Li2AgF9", "space_group": "P-3m1", "property": "band gap", "method": {"name": "HSE06, without phonons or spin–orbit coupling", "program": "The DFT code, with its own PAW data", "known_error": "We have no test on such magnets, and in our tests on 44 magnetic insulators of 3d metals HSE06 missed the measured gap by 0.7 eV on average."}, "notes": ["The remaining notes are on the crystal's structure and ground state.", "Without a U, r²SCAN can turn an insulating oxide or halide with moments into a metal.", "r²SCAN can give a metal moments that are too large, or that the real one lacks, and can choose the wrong order."], "caution": "The crystal's structure or ground state is in some doubt; see the notes after the results.", "structure": {"cell": {"a": 5.888, "c": 7.436}, "sites": [["Rb", "1a", 0, 0, 0], ["Rb", "2d", "1/3", "2/3", 0.3141], ["Li", "2d", "1/3", "2/3", 0.9044], ["Ag", "1b", 0, 0, 0.5], ["F", "3e", 0.5, 0, 0], ["F", "6i", 0.1597, 0.8403, 0.653]], "relaxed_in": "r²SCAN", "starting_structure": "a calculated one from the Alexandria database"}, "values": {"band_gap_eV": 0.94, "gap_type": null, "least_direct_gap_eV": null, "sizes_of_the_largest_moments_within_atomic_spheres_μB": {"Ag": 0.43, "F": 0.16}}, "ground_state": {"method": "r²SCAN", "program": "dft", "energy_above_hull_meV_per_atom": 26, "band_gap_eV": 0.0, "magnetic_order": "ferromagnetic", "kind_of_order_is_decided_in_this_method": false}, "notes_on_the_results": {"notes": ["By itself the majority spin has a gap of 0.94 eV, and the minority spin one of 1.42.", "The band edges were sought over the whole zone, but the least direct gap wasn't.", "HSE06's state is the lowest that the DFT code found in a search among other orbitals, spin states and valences, in the ground state's cell and magnetic order.", "It lies 15 meV per atom below the state that HSE06 reaches without a search, which has no gap.", "Its electrons have less symmetry than the structure, which wasn't relaxed in that state.", "A distortion would probably widen the gap.", "The search can miss a lower state, and doesn't try orders of the charges or orbitals that need a larger cell.", "The gap is from a k-mesh of 100 points, and changes by under 1% on one of 294.", "The structure was relaxed as a metal's, since r²SCAN leaves it no gap.", "The remaining notes are on the crystal's structure and ground state.", "The magnetic order is undecided, since the lowest states are too close to rank with confidence.", "The Ag ions lie on a symmetry axis and, by a rough count from the net moment, may have their d level partly filled. Uniform strains that split it led to no clearly lower state, but no run started from a Jahn–Teller distortion that alternates from ion to ion. So r²SCAN could have missed a gap that needs such a distortion, or an order of the orbitals or charges.", "The ground state's Fermi level lies about 0.1 eV below a gap of about 0.5 eV, with 1 hole between them for every 15 atoms."]}, "run_times": {"this_property": ["HSE06 single point (15 atoms, 100 k-points, spin-polarised): 48 s on 16 vCPUs (Intel Xeon).", "HSE06 search for a lower state of the electrons (15 atoms, 100 k-points, spin-polarised): 7.4 min on 16 vCPUs (Intel Xeon).", "HSE06 single point with a search for the band edges (15 atoms, 100 k-points, spin-polarised): 48 s on 16 vCPUs (Intel Xeon).", "HSE06 single point with a search for the band edges, on a denser k-mesh (15 atoms, 294 k-points, spin-polarised): 2.4 min on 16 vCPUs (Intel Xeon).", "Together these used 3.0 vCPU-hours."]}}